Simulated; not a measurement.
{"formula": "Mg5Pd4Al", "space_group": "P4/mmm", "property": "plasma frequency and Fermi velocity", "method": {"name": "r²SCAN", "program": "The DFT code and BoltzTraP2 26.3.1", "known_error": "In our tests on 28 metals, its plasma frequencies missed the measured ones by 13% in the median and were mostly too high, most of all in the magnets Fe and FeSn, at 1.7 and 2.6 times the measured."}, "notes": ["BoltzTraP2 interpolated the bands from 308 irreducible k-points. The sums over the Fermi surface are at 300 K, without spin–orbit coupling. The plasma frequency is Drude's, unscreened. All electrons are taken to have one mean free path λ, which isn't calculated. Correlations that make electrons heavier are left out."], "caution": "The crystal's structure or ground state is in some doubt; see the notes after the results.", "values": {"plasma_frequency_eV": 5.77, "rms_fermi_velocity_1e5_m_per_s": 8.48, "resistivity_times_mean_free_path_1e-16_ohm_m2": 13.2, "lowest_plasma_frequency_eV": 5.6, "highest_plasma_frequency_eV": 5.85, "resistivity_times_mean_free_path_along_best_axis_1e-16_ohm_m2": 12.0, "resistivity_times_mean_free_path_along_worst_axis_1e-16_ohm_m2": 16.3}, "structure": {"cell": {"a": 3.202, "c": 15.872}, "sites": [["Mg", "1a", 0, 0, 0], ["Mg", "2g", 0, 0, 0.1943], ["Mg", "2g", 0, 0, 0.3857], ["Pd", "2h", 0.5, 0.5, 0.0969], ["Pd", "2h", 0.5, 0.5, 0.294], ["Al", "1d", 0.5, 0.5, 0.5]], "relaxed_in": "r²SCAN", "starting_structure": "a calculated one from the Alexandria database"}, "ground_state": {"method": "r²SCAN", "program": "dft", "energy_above_hull_meV_per_atom": 94, "magnetic_order": "none"}, "notes_on_the_results": {"notes": ["The plasma frequency is 5.85 eV in the ab plane and 5.60 along c, with a root mean square of 5.77. On their own k-mesh, these sums have 0.29 states per eV and atom at the Fermi level.", "The resistivity times λ is 12.0 × 10⁻¹⁶ Ω m² in the ab plane and 16.3 along c, with a harmonic mean of 13.2.", "The remaining notes are on the crystal's structure and ground state.", "The crystal's relaxation moved far from the starting structure."]}, "run_times": {"this_property": ["r²SCAN single point with band energies (10 atoms, 288 k-points, bands at 57 k-points): 14 s on 4 vCPUs (Intel Xeon).", "r²SCAN single point with band energies, 4 runs (10 atoms, 288 k-points): from 10 s (bands at 132 k-points) to 42 s (bands at 320 k-points) on 16 vCPUs, summing to 84 s.", "BoltzTraP2, band interpolation and Boltzmann transport, 3 runs (10 atoms, 8 bands): from 15 s (57 irreducible k-points) to 16 s (308 irreducible k-points) on 4 vCPUs, summing to 47 s.", "Together these used 26 vCPU-minutes."]}}